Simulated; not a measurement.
{"formula": "DyAl3Cl12", "space_group": "P3_112", "property": "point defect", "of": {"defect": "interstitial Al"}, "method": {"name": "r²SCAN+rVV10 supercell at one k-point, searched from several starting structures in PBEsol, corrected for its size, and set against HSE06's band edges", "program": "VASP 6.6.1, with our DFT code for the band edges and the permittivity, and pydefect 0.10.1 for the correction"}, "notes": ["Each charge's spin was chosen at a k-point that splits degenerate levels, and in PBEsol unless another came close there, so a higher one may be the true one. Only its likeliest places were calculated, so a lower one may have been missed. Only the nearest neighbours are listed, so longer bonds may be left out.", "The remaining notes are on the crystal's structure and ground state.", "Dy is calculated as trivalent, with its 4f electrons held in the core, so their moment and levels are left out. Its PAW file is pslibrary's, regenerated with an added f projector that was set by agreement with VASP.", "The gap in r²SCAN+rVV10 is usually too narrow, but the 4f levels that are left out, above all Pr's and Tb's, can really lie inside a wide gap, and make the real one narrower still."], "caution": "Some of these results are doubtful; see the notes after them.", "structure": {"cell": {"a": 10.331, "c": 15.305}, "sites": [["Dy", "3a", 0.1689, 0.8311, "1/3"], ["Al", "3b", 0.9286, 0.0714, "5/6"], ["Al", "6c", 0.0305, 0.4434, 0.2653], ["Cl", "6c", 0.0092, 0.1754, 0.5147], ["Cl", "6c", 0.0208, 0.4775, 0.6087], ["Cl", "6c", 0.1589, 0.3401, 0.2846], ["Cl", "6c", 0.1616, 0.5028, 0.8041], ["Cl", "6c", 0.2796, 0.1297, 0.3849], ["Cl", "6c", 0.5007, 0.1808, 0.8753]], "relaxed_in": "r²SCAN+rVV10", "starting_structure": "a measured one from the Crystallography Open Database"}, "values": {"stable_charges": null, "transition_levels": null, "formation_energy_with_fermi_level_at_valence_band_top_eV": null, "formation_energy_with_fermi_level_in_mid_gap_eV": null}, "ground_state": {"method": "r²SCAN+rVV10", "program": "our DFT code", "energy_above_hull_meV_per_atom": 39, "magnetic_order_without_4f_moments": "none"}, "notes_on_the_results": {"notes": ["Charges from +3 to −3 were calculated, in a supercell of 48 atoms whose images lie 10.3 Å apart. There, at one mean-value k-point, away from Γ, VASP relaxed 15 defect structures with PBEsol, and then, with r²SCAN+rVV10, the best at each charge that the defect held. A relaxation stops, often at its first step in the second functional, once it is predicted to gain under 4 meV more in the first or 8 meV in the second, and that gain is counted. One that runs out of steps may have up to 50 meV left. The size correction (after Kumagai and Oba) uses a static permittivity taken as 3.9. In our DFT code's perturbation theory with r²SCAN a polar vibration is too near zero in frequency to fix the permittivity, and that vibration is taken as real and very soft.", "The band edges are HSE06's, by our DFT code, 5.7 eV apart. Aligned by the mean electrostatic potential, HSE06's valence-band top lies 0.61 eV below r²SCAN+rVV10's, and its conduction-band bottom 0.33 eV above r²SCAN+rVV10's, whose gap is 4.76 eV with the supercell's settings. The 4f electrons of Dy are held in the core, so any band edge, level or trapping that they would bring is left out. Unless it is said below, a deep level stays put while those edges move, so its depth changes by that edge's shift.", "The defect's levels aren't settled, since at a charge of +3, −2 and −3 the whole cell rearranged. Started from the same rearrangement, the perfect supercell gains nothing that matters in PBEsol, so the rearrangement is the defect's own, and reaches too far for this cell.", "The study goes on without counting those runs of the defect, so none of the numbers below is settled. That leaves no calculated state at a charge of +3, −2 and −3, though one there may be stable. It may lie far lower, so any formation energy below may be far too high, and any charge beyond those that were calculated is a guess. As the Fermi level rises through the gap, the defect's charge goes from +2 to +1, then −1. (+2/+1) lies 1.54 eV above the valence-band top and 4.16 eV below the conduction-band bottom. (+1/−1) lies 4.23 eV above the valence-band top and 1.48 eV below the conduction-band bottom. It takes more than one electron at once (negative U), and there the charge 0 lies 0.29 eV higher.", "At a charge of +2, with one unpaired electron and 59% of the atoms' spin on one Al, it has 4 Cl at 2.33 to 2.54 Å. At a charge of +1, it has 5 Cl at 2.80 to 3.41 Å. At a charge of −1, it has 2 Cl at 2.46 to 2.48 Å and 2 Al at 2.49 to 2.55 Å.", "Formation energy, not settled: 1.09 eV with the Fermi level in mid-gap (−3.30 eV at the valence-band top and 0.99 eV at the conduction-band bottom), under the conditions of growth that favour the defect most, with a chemical potential, counted from the element at 0 K, of 0.00 eV for Al, in equilibrium with elemental Al. Under the conditions that favour it least, it costs 3.82 eV more. Where the energy is below zero, the defect would form until it had moved the Fermi level. The competing phases have Dy only as trivalent, so a real phase with another valence could raise the defect's least cost. These energies put the crystal 39 meV per atom above its competing phases of other formulas, so it is taken as level with them, which narrows the chemical potentials' range or fixes them.", "At a charge of −1 the defect can capture a hole from the valence-band top, which frees 3.94 eV. Its luminescence isn't settled, since its levels aren't, so these numbers are only for information. The atoms then move, by 5.0 amu^½ Å in mass-weighted distance, and give 1.08 eV to phonons, so the emission peaks at 2.86 eV. Of that relaxation, 0.21 eV is the correction for the cell's size, mostly for the ions' polarisation beyond it. The motion and its forces are only those within the cell. By the forces that set off that motion, the phonons' mean energy is 39 meV, and so the Huang–Rhys factor is 28. That makes the band 0.48 eV wide at half its height in the cold, and 0.60 eV at 300 K. The two states' parabolas cross 1.9 eV up, which is the classical barrier to capture without light. Any error in HSE06's gap passes into these energies. This capture is at the level (0/−1), 3.94 eV above the valence-band top and 1.77 eV below the conduction-band bottom. That isn't among the levels above, since the state at a charge of 0 misses being stable by 0.29 eV where it comes nearest. In that state, with one unpaired electron and 65% of the atoms' spin on three Al and two Cl, it has 2 Cl at 2.46 Å and 2 Al at 2.71 Å.", "At a charge of +3, −1, −2 and −3 at least one starting structure didn't settle, or rearranged the whole cell, and is left out.", "These further numbers aren't settled. States at a charge of +3, −2 and −3 aren't counted, since the whole cell rearranged. If they are counted, then by r²SCAN+rVV10's own states, at +3, +2, +1, 0, −1, −2 and −3, (+3/+1) lies 1.60 eV above the valence-band top, (−1/−3) lies 0.81 eV below the conduction-band bottom and the uncounted state at a charge of −2 misses being stable by 0.70 eV.", "The remaining notes are on the crystal's structure and ground state.", "Its volume ends 5% smaller than in the measured structure from which it began. The calculation leaves out thermal and zero-point expansion."], "on_the_method": {"known_error": "This sort of defect wasn't checked systematically, but donors' levels deeper than 0.1 eV were 0.4 eV from measured ones on average, and anion vacancies' 0.6 eV; formation energies were 0.5 eV off for Schottky and Frenkel pairs, nearly all in halides, and a like calculation of neutral oxygen vacancies was 0.8 eV off."}}, "run_times": {"this_property": ["Our DFT code, r²SCAN single point (48 atoms, 12 k-points): 48 s on 4 vCPUs (AMD EPYC).", "Our DFT code, r²SCAN single point (48 atoms, 48 k-points): 26 s on 16 vCPUs (AMD EPYC).", "Our DFT code, r²SCAN single point with band energies, 3 runs (48 atoms): from 18 s (12 k-points, bands at 3 k-points) to 33 s (12 k-points, bands at 18 k-points) on 16 vCPUs (AMD EPYC), summing to 70 s.", "Our DFT code, HSE06 single point (48 atoms, 3 k-points): 2.0 min on 32 vCPUs (AMD EPYC).", "Our DFT code, r²SCAN DFPT Γ-point phonons, permittivity and Born charges with their ground state (48 atoms, 12 k-points): 90 min on 16 vCPUs (AMD EPYC).", "pydefect, finite-size charge corrections, 20 runs: 1 to 3 s each on 4 vCPUs (AMD EPYC), summing to 39 s.", "Its runs, timed or not, include those on the perfect crystal, and any on an element, but not those behind its hull of competing phases."]}}